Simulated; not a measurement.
{"material": "amorphous SiO₂/largely crystalline HfO₂ with an oxide layer of 50% Be and 50% Y", "family": "dipole layers between amorphous silica and largely crystalline hafnia", "design": {"dopant": "Be", "codopant": "Y", "share": 50}, "added_cations_1e14_per_cm2": {"Be": 3.63, "Y": 3.63}, "method": "Learned potentials made this structure. NEP89 quenched the two films, and PET-MAD relaxed them, and then, with every mass set to 25 u, melted the middle of the stack at 5000 K, held it at 3200 K for 4.5 ps, cooled it to 1400 K in 9 ps and then to 100 K, and relaxed it. r²SCAN at 500 eV (PAW, Γ point, dipole correction) then relaxed it for up to 12 steps, towards 0.12 eV/Å. Atoms tagged 0 stayed where the potentials put them, and those tagged 2 moved as one body. The undoped stacks' and crystalline oxides' values were calculated beforehand in the DFT code, with the same PAW files. A threshold shift is the vacuum step of a blank, which is the same stack with a layer of HfO₂, less this stack's.", "check_against_measurements": "This method missed its check: for six elements, differences between mean shifts were 0.32 V off, where 0.25 was allowed and predicting no change gives 0.44. That supports a large change's direction, and not its size. The other quantities are unchecked. No measured shift was compared for Be. Measured with Y alone, in other stacks: −0.14 V for 0.1 nm of its oxide, and −0.22 V for 0.7 nm (Zheng et al., IEEE Transactions on Electron Devices, 2022).", "limits": "There is no silicon channel, gate metal or fixed charge, and the layer was put at the interface by hand. The potentials have no explicit long-range electrostatics. PET-MAD's energies favour large dipoles more than r²SCAN's do, so it probably exaggerates differences between layers. The slab's free faces can set its gap. The melt's height is fixed by an assumed volume for each oxide, which the added thickness mostly repeats.", "note": "This is one small glass. Its step scatters from glass to glass by 0.6 to 1.2 V, depending on the layer, so only the mean of many is a prediction. A state's shares are as the DFT code divides it among the atoms, and another division would give other shares.", "zero_of_the_shifts": "The blank only adds HfO₂ to HfO₂, which should shift nothing, yet its vacuum step lies 0.26 ± 0.05 V from that of the stack with no layer, for an unknown cause. So the zero of these shifts is unsure by about that much, and those from the blank were mostly more negative than the measured ones. This layer's mean shift is negative from the blank and positive from the stack with no layer, so the calculation doesn't show which way it moves a threshold.", "threshold_shift_of_all_cells_V": {"mean": -0.148, "standard_error": 0.07, "cells": 128, "mean_from_the_stack_with_no_layer": 0.117}, "r2SCAN": {"vacuum_step_hafnia_less_silica_eV": -0.176, "slab_gap_eV": 4.375, "highest_filled_state_shares": {"O": 0.95, "Si": 0.0, "Hf": 0.05, "Y": 0.0, "Be": 0.0}, "lowest_empty_state_shares": {"O": 0.7, "Si": 0.24, "Hf": 0.01, "Y": 0.03, "Be": 0.01}, "threshold_shift_V": -0.879, "largest_force_left_eV_per_angstrom": 0.074, "dopants": {"Be": {"effective_coordination_number": 3.51, "oxygen_bond_angstrom": 1.64, "share_of_its_oxygens_on_Si": 0.21, "share_of_its_oxygens_on_Hf": 0.64}, "Y": {"effective_coordination_number": 5.1, "oxygen_bond_angstrom": 2.227, "share_of_its_oxygens_on_Si": 0.22, "share_of_its_oxygens_on_Hf": 0.61}}, "Si_O_Si_bridges": 46, "oxygens_on_one_Si": 4, "O_O_bonds": 0}, "structure_from_the_learned_potentials": {"cell_angstrom": [10.5, 10.5, 29.0], "elements": "O Si O O O Si Si Si Si O O Si O O Si O O Si O O O Si O O O O O Si Si Si O O O O O Si O Si O Si O O O Si Si O O O Si Si O O Si O Si O O O O O O Si O O Si O O O O O O Si Hf O O Hf O Hf O Hf O O Hf O Hf O O O O O Hf Hf Hf O O Hf O O O Hf O Hf O Hf O O O O Hf Hf Hf Hf O Hf O O O Hf O O O O O Hf O Hf O O O O Hf O O O O Hf O O O O O Hf O O O Y O Be Be O Y Be O Y Be O O O O O O Y", "tags": "000101101000011110101101111000110100010111000001100111101000011001010111222211211122221111112221221122221111221112222112212122111112211121222211111111111111111111", "positions_angstrom": [[9.705, 2.914, 5.573], [5.353, 4.503, 6.984], [2.316, 9.972, 6.098], [6.284, 3.562, 10.793], [0.91, 6.389, 7.914], [9.223, 6.21, 12.269], [4.928, 0.523, 13.255], [0.956, 6.766, 6.314], [1.569, 7.062, 11.923], [6.154, 0.969, 8.179], [7.594, 1.298, 6.011], [10.492, 2.656, 8.723], [0.578, 3.699, 7.628], [7.4, 8.526, 10.693], [4.955, 2.71, 11.145], [1.532, 7.244, 10.313], [1.905, 10.18, 10.864], [9.18, 1.547, 6.35], [5.363, 10.005, 10.269], [6.654, 5.392, 6.604], [1.32, 3.23, 11.713], [2.131, 9.824, 12.474], [1.204, 1.643, 9.101], [9.009, 10.044, 13.271], [5.92, 9.765, 12.793], [5.381, 1.757, 12.331], [9.68, 4.56, 12.389], [7.882, 5.614, 7.61], [3.874, 9.891, 6.634], [2.011, 6.292, 9.099], [0.072, 7.088, 12.52], [6.294, 6.225, 10.223], [5.508, 2.968, 6.467], [2.222, 5.633, 12.293], [10.183, 0.298, 6.0], [0.75, 9.684, 6.563], [4.953, 0.424, 5.932], [7.625, 7.13, 9.926], [9.308, 1.839, 7.948], [2.423, 4.359, 11.324], [10.006, 0.045, 10.555], [3.861, 3.775, 11.621], [0.666, 5.363, 5.491], [6.073, 1.426, 6.614], [3.725, 6.947, 6.797], [9.153, 5.271, 6.765], [5.13, 4.514, 8.605], [2.208, 4.82, 9.777], [10.22, 3.272, 11.53], [10.303, 4.247, 6.307], [4.221, 5.457, 6.339], [9.817, 3.352, 10.002], [0.88, 0.08, 9.63], [7.632, 0.527, 11.299], [6.319, 4.7, 9.676], [3.804, 10.355, 8.198], [9.608, 1.985, 12.333], [2.442, 7.147, 5.861], [4.506, 8.368, 6.56], [0.769, 9.697, 8.196], [0.193, 8.203, 6.097], [6.586, 9.79, 11.289], [3.385, 0.193, 12.964], [7.91, 7.113, 8.26], [4.909, 0.551, 9.148], [2.458, 8.24, 12.542], [7.689, 4.542, 8.831], [4.359, 1.879, 9.89], [3.37, 6.848, 8.393], [1.127, 2.442, 14.913], [8.866, 6.417, 10.697], [9.133, 0.42, 11.898], [0.954, 6.53, 23.07], [0.945, 2.528, 21.502], [0.954, 5.054, 21.686], [4.452, 1.276, 23.083], [9.689, 3.596, 19.818], [2.836, 10.189, 18.135], [2.703, 5.38, 23.502], [0.975, 2.314, 19.339], [2.749, 1.179, 19.515], [6.181, 6.387, 19.573], [6.201, 3.94, 21.976], [6.204, 0.128, 23.509], [0.95, 1.273, 23.082], [7.95, 10.307, 21.688], [8.053, 8.866, 17.875], [2.713, 3.69, 19.86], [4.445, 8.905, 18.067], [1.034, 6.384, 17.472], [6.1, 4.995, 18.014], [4.528, 2.294, 19.337], [7.952, 6.529, 23.073], [4.448, 7.777, 21.495], [0.952, 10.308, 21.681], [1.286, 0.665, 15.514], [2.7, 2.57, 23.457], [7.947, 2.53, 21.497], [0.895, 8.843, 17.628], [9.679, 10.19, 18.012], [6.204, 7.819, 23.45], [7.951, 1.278, 23.081], [4.453, 10.304, 21.694], [2.702, 3.938, 21.981], [6.258, 1.14, 19.594], [1.044, 0.887, 17.612], [9.724, 1.15, 19.407], [4.584, 0.89, 17.704], [6.201, 9.191, 21.978], [9.701, 9.194, 21.967], [6.256, 10.08, 18.198], [2.725, 4.935, 18.214], [7.926, 0.855, 17.609], [4.452, 6.524, 23.078], [2.695, 7.822, 23.448], [9.694, 2.574, 23.459], [7.947, 7.779, 21.488], [0.933, 7.586, 19.357], [2.582, 8.938, 19.804], [9.703, 5.385, 23.5], [4.451, 5.053, 21.687], [7.804, 3.558, 17.728], [9.702, 7.825, 23.438], [4.441, 7.459, 19.405], [4.448, 2.526, 21.497], [2.7, 9.19, 21.973], [6.567, 4.959, 16.006], [1.112, 3.672, 17.859], [9.764, 6.468, 19.587], [9.325, 4.934, 15.81], [7.972, 7.5, 19.387], [9.703, 0.13, 23.498], [6.202, 5.378, 23.501], [9.795, 9.004, 19.773], [4.363, 6.153, 17.78], [7.946, 2.296, 19.316], [2.697, 0.128, 23.501], [6.267, 8.872, 19.864], [7.951, 5.057, 21.685], [0.954, 7.779, 21.484], [6.199, 2.571, 23.452], [9.7, 3.942, 21.982], [6.208, 3.674, 19.776], [6.062, 9.807, 16.207], [10.075, 7.945, 15.368], [7.59, 0.532, 15.264], [8.133, 6.453, 13.368], [0.534, 7.652, 16.571], [10.053, 9.338, 14.438], [9.839, 10.466, 15.73], [9.836, 3.431, 14.468], [7.593, 3.786, 16.119], [7.996, 2.617, 15.148], [9.742, 4.93, 18.016], [4.681, 0.214, 16.033], [3.052, 10.345, 16.027], [5.207, 0.998, 14.743], [2.614, 6.371, 19.627], [7.893, 6.246, 17.776], [1.019, 10.052, 13.678], [4.374, 3.672, 17.878], [8.068, 6.649, 15.536]]}, "structure_after_r2SCAN": {"cell_angstrom": [10.5, 10.5, 29.0], "elements": "O Si O O O Si Si Si Si O O Si O O Si O O Si O O O Si O O O O O Si Si Si O O O O O Si O Si O Si O O O Si Si O O O Si Si O O Si O Si O O O O O O Si O O Si O O O O O O Si Hf O O Hf O Hf O Hf O O Hf O Hf O O O O O Hf Hf Hf O O Hf O O O Hf O Hf O Hf O O O O Hf Hf Hf Hf O Hf O O O Hf O O O O O Hf O Hf O O O O Hf O O O O Hf O O O O O Hf O O O Y O Be Be O Y Be O Y Be O O O O O O Y", "tags": "000101101000011110101101111000110100010111000001100111101000011001010111222211211122221111112221221122221111221112222112212122111112211121222211111111111111111111", "positions_angstrom": [[9.705, 2.914, 5.573], [5.353, 4.503, 6.984], [2.316, 9.972, 6.098], [6.268, 3.606, 10.791], [0.91, 6.389, 7.914], [9.28, 6.279, 12.213], [5.102, 0.536, 13.212], [0.956, 6.766, 6.314], [1.66, 7.091, 11.905], [6.154, 0.969, 8.179], [7.594, 1.298, 6.011], [10.492, 2.656, 8.723], [0.578, 3.699, 7.628], [7.463, 8.552, 10.632], [4.971, 2.706, 11.115], [1.573, 7.269, 10.296], [2.047, 10.21, 10.788], [9.18, 1.547, 6.35], [5.406, 10.012, 10.25], [6.654, 5.392, 6.604], [1.275, 3.305, 11.742], [2.301, 9.849, 12.389], [1.204, 1.643, 9.101], [9.138, 10.1, 13.258], [6.031, 9.743, 12.747], [5.511, 1.718, 12.209], [9.663, 4.622, 12.344], [7.882, 5.614, 7.61], [3.874, 9.891, 6.634], [2.011, 6.292, 9.099], [0.161, 7.101, 12.481], [6.33, 6.247, 10.224], [5.508, 2.968, 6.467], [2.312, 5.661, 12.282], [10.183, 0.298, 6.0], [0.75, 9.684, 6.563], [4.953, 0.424, 5.932], [7.664, 7.143, 9.913], [9.308, 1.839, 7.948], [2.436, 4.365, 11.33], [10.103, 0.007, 10.566], [3.836, 3.7, 11.64], [0.666, 5.363, 5.491], [6.073, 1.426, 6.614], [3.725, 6.947, 6.797], [9.153, 5.271, 6.765], [5.13, 4.514, 8.605], [2.212, 4.822, 9.78], [10.178, 3.33, 11.493], [10.303, 4.247, 6.307], [4.221, 5.457, 6.339], [9.817, 3.408, 9.961], [0.942, 0.075, 9.62], [7.722, 0.525, 11.238], [6.321, 4.726, 9.673], [3.804, 10.355, 8.198], [9.642, 2.012, 12.266], [2.442, 7.147, 5.861], [4.506, 8.368, 6.56], [0.769, 9.697, 8.196], [0.193, 8.203, 6.097], [6.659, 9.805, 11.242], [3.549, 0.206, 12.917], [7.91, 7.113, 8.26], [4.909, 0.551, 9.148], [2.593, 8.258, 12.47], [7.689, 4.542, 8.831], [4.356, 1.892, 9.855], [3.37, 6.848, 8.393], [1.583, 2.47, 14.765], [8.94, 6.449, 10.632], [9.21, 0.438, 11.871], [1.364, 6.615, 22.866], [1.356, 2.612, 21.298], [1.364, 5.138, 21.483], [4.862, 1.361, 22.879], [10.1, 3.69, 19.615], [3.22, 10.276, 17.978], [3.114, 5.464, 23.299], [1.367, 2.415, 19.144], [3.141, 1.273, 19.337], [6.575, 6.473, 19.386], [6.612, 4.024, 21.772], [6.614, 0.212, 23.305], [1.361, 1.358, 22.878], [8.36, 10.391, 21.484], [8.432, 8.96, 17.662], [3.118, 3.784, 19.645], [4.844, 9.001, 17.897], [1.418, 6.485, 17.262], [6.494, 5.072, 17.831], [4.917, 2.389, 19.147], [8.363, 6.614, 22.869], [4.859, 7.861, 21.291], [1.362, 10.393, 21.477], [1.657, 0.703, 15.378], [3.111, 2.654, 23.253], [8.358, 2.614, 21.293], [1.277, 8.947, 17.428], [10.056, 10.284, 17.838], [6.615, 7.904, 23.246], [8.362, 1.362, 22.877], [4.863, 10.389, 21.49], [3.112, 4.022, 21.777], [6.645, 1.234, 19.404], [1.434, 0.984, 17.442], [10.118, 1.249, 19.217], [4.956, 0.98, 17.518], [6.612, 9.276, 21.774], [10.112, 9.278, 21.763], [6.643, 10.177, 18.024], [3.129, 5.022, 18.004], [8.305, 0.968, 17.444], [4.863, 6.608, 22.874], [3.106, 7.907, 23.244], [10.105, 2.658, 23.255], [8.358, 7.864, 21.284], [1.332, 7.672, 19.166], [2.968, 9.023, 19.605], [10.114, 5.469, 23.297], [4.862, 5.138, 21.484], [8.236, 3.672, 17.541], [10.113, 7.909, 23.234], [4.84, 7.534, 19.21], [4.859, 2.61, 21.294], [3.111, 9.275, 21.769], [6.954, 5.07, 15.838], [1.504, 3.77, 17.649], [10.167, 6.565, 19.402], [9.633, 5.065, 15.623], [8.368, 7.602, 19.2], [10.114, 0.214, 23.294], [6.613, 5.462, 23.297], [10.187, 9.094, 19.569], [4.767, 6.246, 17.585], [8.343, 2.399, 19.121], [3.108, 0.212, 23.298], [6.682, 8.958, 19.664], [8.362, 5.141, 21.481], [1.365, 7.863, 21.28], [6.609, 2.655, 23.248], [10.111, 4.026, 21.778], [6.611, 3.76, 19.57], [6.44, 9.934, 16.03], [10.39, 8.042, 15.244], [7.959, 0.706, 15.15], [8.192, 6.65, 13.268], [0.899, 7.752, 16.402], [10.312, 9.436, 14.379], [10.175, 10.578, 15.612], [10.325, 3.556, 14.384], [8.087, 3.983, 15.928], [8.458, 2.767, 14.989], [10.137, 5.043, 17.836], [5.031, 0.31, 15.922], [3.417, 10.383, 15.867], [5.46, 1.121, 14.635], [3.01, 6.456, 19.417], [8.282, 6.345, 17.615], [1.183, 10.106, 13.556], [4.773, 3.757, 17.674], [8.337, 6.826, 15.432]]}, "run_times": ["melt and quench of 2 cells with the learned potential PET-MAD, 64 runs (162 atoms): 2,547 to 5,842 s each on 4 vCPUs (AMD EPYC, Intel Xeon).", "r²SCAN relaxation, 128 runs (162 atoms): 96 to 943 s each on 16 vCPUs (AMD EPYC, Intel Xeon).", "HSE06 single point, 4 runs (162 atoms): 410 to 901 s each on 16 vCPUs (AMD EPYC, Intel Xeon)."]}